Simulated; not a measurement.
{"formula": "MnCoGe", "space_group": "Pnma", "property": "Raman spectrum", "method": {"name": "harmonic modes at Γ, from force constants by displacements in r²SCAN", "program": "The DFT code, with our own scripts for the modes and their symmetries", "known_error": "In our tests on 8 metals, half of 23 measured Raman lines were met within 2.1%, but three were 13 to 15% off."}, "notes": ["Only a few kinds of bond are examined in naming a mode's motion, so it may also stretch others.", "The lines' areas aren't calculated.", "Scattering by magnons is left out.", "The k-points can move a metal's low modes far: in our tests a denser mesh raised one by half in one metal, and made a large imaginary one real in another.", "The remaining notes are on the crystal's structure and ground state.", "A real form can lie above another if it is made at high pressure or temperature. DFT can also misrank two forms, as r²SCAN puts rutile above anatase, and hcp Co above bcc.", "r²SCAN puts the magnetic metals Cr, Fe and Co too low in energy beside many of their compounds, so one that has been made can seem unstable, most of all where that element is among its competing phases.", "r²SCAN can give a metal moments that are too large, or that the real one lacks, and can choose the wrong order.", "r²SCAN's large moments on Mn made several metals' volumes over 5% too large in our tests."], "caution": "Some of these results are doubtful; see the notes after them.", "values": {"lines_allowed_by_symmetry": 18, "strongest_line_cm-1": null, "strongest_line_percent_of_area": null, "strongest_line_efficiency_1e-9_per_cm_per_sr": null, "total_efficiency_1e-9_per_cm_per_sr": null, "lines": [{"frequency_cm-1": 78, "symmetry": "Ag", "kinetic_energy_and_motion": "Ge 49%, Mn 37%"}, {"frequency_cm-1": 106, "symmetry": "B1g", "kinetic_energy_and_motion": "Ge 43%, Mn 39%, Co 18%"}, {"frequency_cm-1": 136, "symmetry": "Ag", "kinetic_energy_and_motion": "Mn 49%, Ge 34%, Co 16%"}, {"frequency_cm-1": 138, "symmetry": "B2g", "kinetic_energy_and_motion": "Mn 63%, Ge 33%"}, {"frequency_cm-1": 140, "symmetry": "B3g", "kinetic_energy_and_motion": "Co 47%, Ge 46%"}, {"frequency_cm-1": 166, "symmetry": "Ag", "kinetic_energy_and_motion": "Mn 47%, Co 29%, Ge 24%"}, {"frequency_cm-1": 183, "symmetry": "B3g", "kinetic_energy_and_motion": "Mn 93%"}, {"frequency_cm-1": 195, "symmetry": "B2g", "kinetic_energy_and_motion": "Ge 58%, Co 25%, Mn 17%"}, {"frequency_cm-1": 197, "symmetry": "Ag", "kinetic_energy_and_motion": "Mn 47%, Co 46%"}, {"frequency_cm-1": 199, "symmetry": "B2g", "kinetic_energy_and_motion": "Mn 94%"}, {"frequency_cm-1": 206, "symmetry": "B1g", "kinetic_energy_and_motion": "Mn 51%, Co 42%"}, {"frequency_cm-1": 234, "symmetry": "B2g", "kinetic_energy_and_motion": "Co 69%, Ge 20%; stretches Co–Ge"}, {"frequency_cm-1": 252, "symmetry": "Ag", "kinetic_energy_and_motion": "Co 42%, Ge 40%, Mn 18%; stretches Co–Ge"}, {"frequency_cm-1": 254, "symmetry": "B2g", "kinetic_energy_and_motion": "Co 62%, Ge 36%; stretches Co–Ge"}, {"frequency_cm-1": 274, "symmetry": "B2g", "kinetic_energy_and_motion": "Ge 50%, Co 38%; stretches Co–Ge"}, {"frequency_cm-1": 305, "symmetry": "Ag", "kinetic_energy_and_motion": "Co 53%, Ge 45%; stretches Co–Ge"}, {"frequency_cm-1": 307, "symmetry": "B3g", "kinetic_energy_and_motion": "Ge 50%, Co 50%; stretches Co–Ge"}, {"frequency_cm-1": 317, "symmetry": "B1g", "kinetic_energy_and_motion": "Ge 51%, Co 40%; stretches Co–Ge"}], "optical_modes_by_where_symmetry_allows_them": {"Raman": "6Ag + 3B1g + 6B2g + 3B3g", "infrared": "5B1u + 2B2u + 5B3u", "neither Raman nor infrared": "3Au"}}, "structure": {"cell": {"a": 5.903, "b": 3.828, "c": 6.89}, "sites": [["Mn", "4c", 0.0147, 0.25, 0.194], ["Co", "4c", 0.161, 0.25, 0.558], ["Ge", "4c", 0.2707, 0.25, 0.882]], "relaxed_in": "r²SCAN", "starting_structure": "a calculated one from the Materials Project"}, "ground_state": {"method": "r²SCAN", "program": "dft", "energy_above_hull_meV_per_atom": 21, "magnetic_order": "ferromagnetic"}, "notes_on_the_results": {"notes": ["In r²SCAN the crystal has no gap, so any laser would be in resonance.", "A separate calculation of its harmonic spectrum, by frozen waves, found no imaginary mode at its own wavevectors.", "The remaining notes are on the crystal's structure and ground state.", "The crystal lies 21 meV per atom above another structure of this formula, one built by analogy with a form of MnRhGe, in space group Ima2."]}, "run_times": {"this_property": ["r²SCAN finite-difference Γ-point phonons with their ground state (12 atoms, 540 k-points, spin-polarised): 17 min on 16 vCPUs (AMD EPYC)."]}}